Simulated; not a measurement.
{"formula": "Cs4Rb2ZnFeO5", "space_group": "Cm", "property": "refractive index and optical absorption", "method": {"name": "r²SCAN+U by independent particles, moved to HSE06's gap, without excitons, local fields, phonons or spin–orbit coupling", "program": "dft", "known_error": "We have no test on magnets, and in our tests on 54 other crystals with direct gaps over 1.2 eV, it missed the refractive index measured below the gap by 3% on average."}, "notes": ["In a magnet one shift for all transitions is crude, and those within an ion's own shell, which colour many such crystals, are missing.", "The onsets share the error of HSE06's gap. In our tests on 44 magnetic insulators of 3d metals, HSE06 missed the measured gap, mostly an edge of absorption, by 0.7 eV on average, and was usually too wide.", "The remaining notes are on the crystal's structure and ground state.", "In our tests on oxides, the gap in r²SCAN with a U missed measured ones by 0.5 eV on average, and was about as often too wide as too narrow.", "r²SCAN+U can choose the wrong magnetic order, or give one to a crystal that really has none."], "structure": {"cell": {"a": 7.246, "b": 12.239, "c": 7.141, "beta": 93.13}, "sites": [["Cs", "2a", 0, 0, 0], ["Cs", "2a", 0.324, 0, 0.6289], ["Cs", "4b", 0.1533, 0.259, 0.3116], ["Rb", "4b", 0.1618, 0.2791, 0.8137], ["Zn", "2a", 0.4649, 0, 0.1185], ["Fe", "2a", 0.853, 0, 0.5078], ["O", "2a", 0.6618, 0, 0.3125], ["O", "4b", 0.3703, 0.1336, 0.0277], ["O", "4b", 0.4508, 0.3684, 0.6017]], "relaxed_in": "r²SCAN+U (U = 2.5 eV on Fe)", "starting_structure": "a calculated one from the Open Quantum Materials Database"}, "values": {"refractive_index_at_long_wavelengths": 1.86, "electronic_permittivity": 3.44, "refractive_index_at_589_nm": 1.93, "refractive_index_at_589_nm_by_polarisation": {"at 39° from c": 1.92, "along b": 1.93, "at 42° from a": 1.95}, "birefringence_at_long_wavelengths": 0.017, "birefringence_at_589_nm": 0.026, "abbe_number": null, "onset_of_direct_absorption_at_1_per_μm_eV": 2.67, "onset_above_band_gap_eV": 0.22, "onset_of_direct_absorption_at_10_per_μm_eV": 3.56, "direct_absorption_at_589_nm_per_μm": 0, "efficiency_of_an_ideal_solar_cell_0.5_μm_thick_by_direct_absorption_percent": 8.6}, "ground_state": {"method": "r²SCAN+U", "program": "dft", "energy_above_hull_meV_per_atom": 4, "magnetic_order": "antiferromagnetic"}, "notes_on_the_results": {"notes": ["Every transition is moved up by 0.49 eV, which makes the least direct gap 2.50 eV, as in HSE06. The band gap in HSE06 is 2.45 eV, and without phonons nothing is absorbed between the two.", "The transition across r²SCAN+U's least direct gap is weak: its Kane energy 2|p|²/m is 0.16 eV, as a mean over polarisations. The first transition at that point whose mean Kane energy is 1 eV or more lies 2.25 eV higher.", "Some polarisation reaches 1 per μm at 2.60 eV, and at 3.14 eV all of them do, a spread of 0.54 eV. The first polarisation lies at 45° from a and the last at 42° from a, 87° apart.", "Up to 9 eV, the mean ε₂, smoothed by 0.1 eV, has peaks of 1.1 at 3.6 eV and 3.1 at 5.7 eV.", "The mean index rises by 0.0950 from 656 to 486 nm, for an Abbe number of 9.8, which doesn't count, since the crystal absorbs at or near those wavelengths.", "Sunlight (AM1.5G) offers 6.8 mA/cm² above the band gap of 2.45 eV, of which a film 500 nm thick on a mirror, with no reflection at its front, absorbs 4.4. With only the radiative loss of a perfect absorber with that gap, a film's efficiency would be 8.6%.", "The remaining notes are on the crystal's structure and ground state.", "The spins lie 7.1 Å or more apart and hardly couple, so they would be paramagnetic at all but the lowest temperatures."]}, "run_times": {"this_property": ["HSE06 single point with band energies, 2 runs (26 atoms, 12 k-points, bands at 6 k-points, spin-polarised): 74 to 79 s each on 32 vCPUs (Intel Xeon).", "PBEsol+U single point, 2 runs (26 atoms, 4 k-points, spin-polarised): 20 to 22 s each on 4 vCPUs (Intel Xeon).", "PBEsol+U search for the lowest filling of the orbitals (26 atoms, 4 k-points, spin-polarised, light settings): 25 s on 4 vCPUs (Intel Xeon).", "r²SCAN+U single point with independent-particle optics (26 atoms, 64 k-points, 32-point k-mesh for the optics, 238 bands, k·p interpolation between the k-points, spin-polarised): 5.7 min on 16 vCPUs (Intel Xeon).", "r²SCAN+U single point with independent-particle optics (26 atoms, 64 k-points, 1 k-point for the optics, 55 empty bands, spin-polarised): 4.9 min on 16 vCPUs (Intel Xeon).", "Together these used 4.3 vCPU-hours."]}}